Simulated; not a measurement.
{"title": "NH₃(g) + C₂H₅* → NH₂* + C₂H₆(g), at a surface In atom on InN(10-10)", "sort": "exchange with a surface group", "process": "epitaxy on InN from the vapour, or its doping, pretreatment or contamination", "equation": "NH₃(g) + C₂H₅* → NH₂* + C₂H₆(g)", "surface": "InN(10-10): the unreconstructed m-plane. It is clean but for the reacting site. The site is two bonded surface atoms (In and N), of which the first bears C₂H₅ and the second H. The step takes place at the first of those two atoms. In the equation, * marks a group on the surface.", "molecules": ["ammonia"], "series": [{"series": "exchange with a surface group, as the crystal changes (reaction: NH₃(g) + C₂H₅* → NH₂* + C₂H₆(g); face: (10-10); cover of the other sites: none; other atom's group: H)", "what_changes": "the crystal", "here": "InN, at a surface In atom"}, {"series": "exchange with a surface group, as the reaction changes (crystal: InN; face: (10-10); cover of the other sites: none; other atom's group: H; at a surface In atom)", "what_changes": "the reaction", "here": "NH₃(g) + C₂H₅* → NH₂* + C₂H₆(g)"}, {"series": "exchange with a surface group, as the face changes (reaction: NH₃(g) + C₂H₅* → NH₂* + C₂H₆(g); crystal: InN; cover of the other sites: none; other atom's group: H; at a surface In atom)", "what_changes": "the face", "here": "(10-10)"}], "method": {"slab": "The slab has 6 atomic layers, and was built at the bulk's r²SCAN+rVV10 lattice constants. Its lowest two layers are held, as is the underside's ending of H. The top's reconstruction and cover were chosen, and weren't tested against others. For this record DFT relaxed all but the 48 held atoms of the slab's 120 (In₄₈C₂H₂₂N₄₈), in a periodic cell of 14.15 by 11.41 Å at 90° (1.61 nm²) that is 25 Å high.", "dft": "Plane-wave PAW DFT in our DFT code, with a cutoff of 510 eV (around which the plane waves fade out), a 2×2 mesh of k-points shifted from Γ by 0.5 and 0.5 of a step, Gaussian smearing of 0.02 eV and a dipole correction. Each gas is one molecule in a box, at the same cutoff. Structures were converged on r²SCAN+rVV10's own forces, to 0.03 eV/Å unless a doubt says otherwise, by our optimiser, in which a learned potential only chooses the next point. Each energy is then a single point with a search for lower electronic states, magnetic ones included. The values in HSE06-D3(BJ), rev-vdW-DF2 and RPBE are such single points on r²SCAN+rVV10's structures, and not those methods' own minima or saddles. RPBE has no dispersion term, so can put a state that dispersion binds, as it does a large adsorbed molecule, far too high.", "search": "Paths were searched with the potential PET-MAD (PET-MAD-S 1.6, learned from r²SCAN without spin), with D3(BJ) added. From 1 choice of reacting atoms it relaxed 112 poses with the bonds half made, tried to climb from 16 of them to saddles, and drove the bonds from 10 other starts, and found 17 paths, repeats included. 2 of the lowest paths were then tried in DFT. The record gives one that runs downhill from the gas if there is one, and otherwise the lowest, preferring those without side reactions. Each saddle has a negative curvature in DFT, and was followed down on both sides. A lower path, or another reaction altogether, may exist. Any barrier between the gas and the path's start wasn't searched for in DFT.", "zero_point_terms": "They are harmonic, from the vibrations of 16 atoms at and around the reacting bonds, with all the others held. Each is for r²SCAN+rVV10's own states, and needn't suit a method whose value is between others.", "warnings": "The optimiser's points go through the program's interface for dynamics, which can warn of a trajectory's energy whenever the search jumps to an unrelated structure. A real change of electronic state at a given structure shows against its single point, and is then listed as a doubt."}, "known_errors": ["This sort of step hasn't been checked against measurements. Where 17 of our saddles' energies from the gas were set against experiments, mostly for small molecules on silicon and metals, r²SCAN+rVV10 was off by 0.38 eV on average (70% of their mean size), and too low in 16. On the same structures the error was 0.30 eV (55%) in rev-vdW-DF2, 0.28 eV (51%) in RPBE.", "In 94 random steps of this kind, a second search with two to four times the tries found a path more than 0.1 eV lower, or one with no barrier, in 6, where barriers averaged 1.0 eV. Six slower ones hadn't ended, and neither search can find a mechanism that wasn't among its routes.", "On our structures, mostly of non-metals, VASP's single points repeated 133 of r²SCAN+rVV10's barriers to 0.008 eV on average (1% of their mean size), and 159 reaction energies to 0.012 eV (1%). A finer k-mesh moved such values by under 0.01 eV on average (under 1%), and by 0.17 eV at most.", "Energies are electronic ones, extrapolated to no smearing, with no zero-point, thermal or entropy terms and no spin–orbit coupling. They hold for this slab and coverage, and the slab's size wasn't varied for this case."], "doubts": ["Some of these results are doubtful; see the notes after them."], "reacting_bonds": {"site_and_mechanism": "the molecule's H atom bonds to the surface group's C atom, and the rest of the molecule stays on the surface", "bonds_to_form": ["H122–C114"], "bonds_to_break": ["N121–H122", "In2–C114"], "pairs_that_the_search_drew_together": ["N121–In2"]}, "outcome": "One saddle was found on the path.", "values": [{"quantity": "barrier", "definition": "The energy of the saddle less that of the adsorbed complex. The path itself starts 0.10 eV above the latter, and no barrier between those two was calculated.", "eV": {"r²SCAN+rVV10": 1.55, "HSE06-D3(BJ)": 1.63, "rev-vdW-DF2": 1.5, "RPBE": 1.49}, "agreement": "The slab's 3 methods with dispersion span 0.13 eV, or 8% of r²SCAN+rVV10's value.", "zero_point_term_to_add_eV": {"r²SCAN+rVV10": -0.14}}, {"quantity": "saddle's energy from the gas", "definition": "The energy of the saddle less that of the reactants apart. It's negative where the saddle lies below the gas's level.", "eV": {"r²SCAN+rVV10": 0.05, "HSE06-D3(BJ)": 0.14, "rev-vdW-DF2": 0.16, "RPBE": 0.59}, "agreement": "The slab's 3 methods with dispersion agree on the sign, and span 0.11 eV. RPBE, without dispersion, has the same sign as r²SCAN+rVV10.", "zero_point_term_to_add_eV": {"r²SCAN+rVV10": -0.04}}, {"quantity": "reverse barrier", "definition": "The energy of the saddle less that of the path's end.", "eV": {"r²SCAN+rVV10": 0.39, "HSE06-D3(BJ)": 0.41, "rev-vdW-DF2": 0.39, "RPBE": 0.54}, "agreement": "The slab's 3 methods with dispersion span 0.02 eV, or 5% of r²SCAN+rVV10's value.", "zero_point_term_to_add_eV": {"r²SCAN+rVV10": -0.09}}, {"quantity": "adsorption energy", "definition": "The energy of the adsorbed complex less that of the reactants apart. It's negative where the gas binds, before it reacts. Only places near the reacting sites were searched.", "eV": {"r²SCAN+rVV10": -1.5, "HSE06-D3(BJ)": -1.49, "rev-vdW-DF2": -1.35, "RPBE": -0.9}, "agreement": "The slab's 3 methods with dispersion agree on the sign, and span 0.15 eV, or 10% of r²SCAN+rVV10's value. RPBE, without dispersion, has the same sign as r²SCAN+rVV10.", "zero_point_term_to_add_eV": {"r²SCAN+rVV10": 0.1}}, {"quantity": "reaction energy", "definition": "The energy of the products apart less that of the reactants apart. It's negative where the step releases energy. The surface after was relaxed from this path's end, and may not be in its lowest form.", "eV": {"r²SCAN+rVV10": -0.62, "HSE06-D3(BJ)": -0.44, "rev-vdW-DF2": -0.6, "RPBE": -0.72}, "agreement": "The slab's 3 methods with dispersion agree on the sign, and span 0.18 eV, or 29% of r²SCAN+rVV10's value. RPBE, without dispersion, has the same sign as r²SCAN+rVV10.", "zero_point_term_to_add_eV": {"r²SCAN+rVV10": 0.05}}, {"quantity": "reaction energy before anything leaves", "definition": "The energy of the path's end less that of the reactants apart.", "eV": {"r²SCAN+rVV10": -0.34, "HSE06-D3(BJ)": -0.27, "rev-vdW-DF2": -0.24, "RPBE": 0.04}, "agreement": "The slab's 3 methods with dispersion agree on the sign, and span 0.10 eV, or 29% of r²SCAN+rVV10's value. RPBE, without dispersion, has the opposite sign to r²SCAN+rVV10.", "zero_point_term_to_add_eV": {"r²SCAN+rVV10": 0.05}}, {"quantity": "desorption energy of what leaves", "definition": "The energy of the products apart less that of the path's end. It includes the surface's relaxation afterwards, and no barrier to it was searched for.", "eV": {"r²SCAN+rVV10": -0.28, "HSE06-D3(BJ)": -0.18, "rev-vdW-DF2": -0.36, "RPBE": -0.77}, "agreement": "The slab's 3 methods with dispersion agree on the sign, and span 0.18 eV, or 64% of r²SCAN+rVV10's value. RPBE, without dispersion, has the same sign as r²SCAN+rVV10.", "zero_point_term_to_add_eV": {"r²SCAN+rVV10": 0.0}}], "rate_constants": {"about": "log₁₀ of rates in s⁻¹ over one saddle at one site, by harmonic transition-state theory. Each takes its method's energies, and r²SCAN+rVV10's quantum vibrations of the atoms that the zero-point terms cover, with those under 50 cm⁻¹ raised to that. The spread is that of the methods with dispersion. It isn't the whole error, since tunnelling, other paths, anharmonic motion and the other atoms' entropy are left out. None is given where a barrier is too low for the theory, or from a molecule that the method binds by under 3kT. They haven't been checked against measurements, and aren't rates of growth or etching.", "tables": [{"of": "From the gas over the saddle. It's for a free site and an ideal gas at 1 Torr, and holds while adsorbed molecules mostly desorb again. None is given where they would mostly fill the site.", "rates": [{"celsius": 400, "log10_per_second": {"r²SCAN+rVV10": 1.9, "HSE06-D3(BJ)": 1.2, "rev-vdW-DF2": 1.1, "RPBE": -2.2}, "spread_in_decades": 0.8}, {"celsius": 550, "log10_per_second": {"r²SCAN+rVV10": 1.9, "HSE06-D3(BJ)": 1.4, "rev-vdW-DF2": 1.3, "RPBE": -1.4}, "spread_in_decades": 0.6}, {"celsius": 700, "log10_per_second": {"r²SCAN+rVV10": 2.0, "HSE06-D3(BJ)": 1.5, "rev-vdW-DF2": 1.5, "RPBE": -0.8}, "spread_in_decades": 0.5}]}, {"of": "From the adsorbed complex over the saddle. The molecule can desorb instead, so this doesn't rank gases by how readily they react.", "rates": [{"celsius": 400, "log10_per_second": {"r²SCAN+rVV10": 2.0, "HSE06-D3(BJ)": 1.4, "rev-vdW-DF2": 2.3, "RPBE": 2.4}, "spread_in_decades": 0.9}, {"celsius": 550, "log10_per_second": {"r²SCAN+rVV10": 4.0, "HSE06-D3(BJ)": 3.5, "rev-vdW-DF2": 4.3, "RPBE": 4.3}, "spread_in_decades": 0.8}, {"celsius": 700, "log10_per_second": {"r²SCAN+rVV10": 5.4, "HSE06-D3(BJ)": 4.9, "rev-vdW-DF2": 5.6, "RPBE": 5.7}, "spread_in_decades": 0.7}]}]}, "states": {"about": "All of these are r²SCAN+rVV10's, unless a key names another method. An atom's number is its place in the cell, and a bonded neighbour is any atom within about 1.3 times the sum of the covalent radii, which at a saddle can be a mere contact. Energies count from the surface before the step, with any arriving gas far away. An imaginary wavenumber is from DFT's curvature along a direction that the optimiser's model gave, so its size is a lower limit. Stiff vibrations are the harmonic ones above 1300 cm⁻¹, of the atoms around the reacting bonds alone. A slab's gap and edges are those of the whole thin slab at its k-points, surface states and underside included, so they aren't the material's own. Those points omit Γ, so they can overstate even the slab's gap, and serve only to compare states. Where a molecule has no bound empty level, its LUMO is a state of its box. The dipole is the whole cell's, and is positive where its positive end is on top.", "in_order": [{"state": "the surface before the step", "is": "a minimum", "lengths_Å": {"In2–C114": 2.18}, "bonded_neighbours_Å": {"In2": "N23 2.18, N22 2.19, N6 2.20, C114 2.18", "C114": "H119 1.09, H120 1.09, C115 1.53, In2 2.18"}, "bader_charges_e": {"In2": 1.46, "C114": -0.3}, "gap_eV": {"r²SCAN+rVV10": 1.23, "HSE06-D3(BJ)": 1.85}, "band_edges_from_the_vacuum_eV": {"r²SCAN+rVV10": {"highest_filled": -5.26, "lowest_empty": -4.03}, "HSE06-D3(BJ)": {"highest_filled": -5.62, "lowest_empty": -3.77}}, "dipole_e_Å": 0.66}, {"state": "the arriving gas", "is": "a molecule of NH₃", "lengths_Å": {"N121–H122": 1.01}, "stiff_vibrations_per_cm": [1670, 1671, 3473, 3592, 3595], "bonded_neighbours_Å": {"N121": "H122 1.01, H123 1.01, H124 1.01", "H122": "N121 1.01"}, "bader_charges_e": {"N121": -1.05, "H122": 0.35}, "homo_lumo_gap_eV": {"r²SCAN+rVV10": 6.23, "HSE06-D3(BJ)": 6.76}}, {"state": "the adsorbed complex", "is": "a minimum off the path, the lowest that was found with the gas whole, which may lie at another site", "energy_eV": -1.5, "lengths_Å": {"N121–H122": 1.02, "N121–In3": 2.28, "H124–N15": 1.84}, "bonded_neighbours_Å": {"In3": "N7 2.08, N23 2.15, N24 2.16, N121 2.28", "N15": "In11 2.05, In20 2.14, In19 2.14", "N121": "H123 1.01, H122 1.02, H124 1.06, In3 2.28", "H122": "N121 1.02", "H124": "N121 1.06"}, "bader_charges_e": {"In3": 1.55, "N15": -1.48, "N121": -1.18, "H122": 0.4, "H124": 0.48, "sum over the atoms from the gas": 0.09}, "gap_eV": {"r²SCAN+rVV10": 1.24, "HSE06-D3(BJ)": 1.87}, "dipole_e_Å": 1.02, "other_bonds_since_the_reactants": "In3–N121 formed"}, {"state": "the path's start", "is": "a minimum", "energy_eV": -1.4, "lengths_Å": {"H122–C114": 2.76, "N121–H122": 1.02, "In2–C114": 2.19, "N121–In2": 4.02}, "other_bonds_since_the_reactants": "In1–N121 formed"}, {"state": "the saddle", "is": "a saddle", "energy_eV": 0.05, "lengths_Å": {"H122–C114": 1.33, "N121–H122": 1.48, "In2–C114": 2.44, "N121–In2": 3.39}, "angles_deg": {"N121–H122–C114": 159, "In2–C114–H122": 70}, "imaginary_wavenumber_per_cm": 1182, "bonded_neighbours_Å": {"In2": "N22 2.10, N23 2.14, N6 2.16, C114 2.44", "C114": "H120 1.10, H119 1.11, H122 1.33, C115 1.53, In2 2.44", "N121": "H124 1.02, H123 1.02, In1 2.15", "H122": "C114 1.33"}, "bader_charges_e": {"In2": 1.57, "C114": -0.34, "N121": -1.22, "H122": 0.34}, "gap_eV": {"r²SCAN+rVV10": 1.1, "HSE06-D3(BJ)": 1.73}, "dipole_e_Å": 0.89, "other_bonds_since_the_reactants": "In1–N121 formed"}, {"state": "the path's end", "is": "a minimum", "energy_eV": -0.34, "lengths_Å": {"H122–C114": 1.11, "N121–H122": 2.42, "In2–C114": 2.83, "N121–In2": 3.77}, "bonded_neighbours_Å": {"In2": "N22 2.07, N23 2.11, N6 2.13", "C114": "H120 1.09, H119 1.10, H122 1.11, C115 1.52", "N121": "H124 1.02, H123 1.02, In1 2.08", "H122": "C114 1.11"}, "bader_charges_e": {"In2": 1.55, "C114": -0.02, "N121": -1.25, "H122": 0.01}, "gap_eV": {"r²SCAN+rVV10": 1.0, "HSE06-D3(BJ)": 1.63}, "dipole_e_Å": 0.76, "other_bonds_since_the_reactants": "In1–N121 formed"}, {"state": "the surface after the step", "is": "a minimum", "lengths_Å": {"N121–In2": 2.24}, "stiff_vibrations_per_cm": [1544, 3435, 3437, 3535], "bonded_neighbours_Å": {"In2": "N22 2.13, N23 2.16, N6 2.17, N121 2.24", "N121": "H124 1.02, H123 1.02, In2 2.24, In1 2.32"}, "bader_charges_e": {"In2": 1.59, "N121": -1.24}, "gap_eV": {"r²SCAN+rVV10": 1.12, "HSE06-D3(BJ)": 1.75}, "band_edges_from_the_vacuum_eV": {"r²SCAN+rVV10": {"highest_filled": -4.95, "lowest_empty": -3.83}, "HSE06-D3(BJ)": {"highest_filled": -5.3, "lowest_empty": -3.55}}, "dipole_e_Å": 0.87, "other_bonds_since_the_reactants": "In1–N121 formed"}, {"state": "the leaving gas", "is": "a molecule of C₂H₆", "lengths_Å": {"H122–C114": 1.09}, "bonded_neighbours_Å": {"C114": "H120 1.09, H119 1.09, H122 1.09, C115 1.52", "H122": "C114 1.09"}, "bader_charges_e": {"C114": 0.06, "H122": -0.02}, "homo_lumo_gap_eV": {"r²SCAN+rVV10": 8.36, "HSE06-D3(BJ)": 8.75}}]}, "structures": {"about": "Positions in Å of the reacting groups and the atoms that hold them, with the vacuum along +z. The slab is periodic in its plane, so two bonded atoms may be printed a cell apart. The minima and saddles are r²SCAN+rVV10's.", "the path's start": "In1 1.79 2.93 14.74; In2 5.30 2.76 14.96; N6 5.30 4.96 14.74; N22 3.56 2.16 13.79; N23 7.04 2.15 13.80; C114 5.30 2.48 17.14; C115 5.38 1.06 17.68; H116 5.35 1.04 18.78; H117 4.57 0.42 17.31; H118 6.30 0.56 17.36; H119 6.15 3.07 17.49; H120 4.42 3.01 17.51; N121 1.81 1.59 16.58; H122 2.67 1.67 17.12; H123 1.79 0.62 16.15; H124 1.03 1.69 17.21", "the saddle": "In1 1.80 2.92 14.84; In2 5.24 2.78 14.75; N6 5.29 4.94 14.76; N22 3.52 2.15 13.72; N23 7.05 2.15 13.80; C114 5.23 2.30 17.14; C115 5.29 0.96 17.88; H116 6.09 0.94 18.62; H117 4.34 0.77 18.40; H118 5.44 0.14 17.17; H119 6.26 2.50 16.79; H120 5.03 3.14 17.80; N121 2.54 1.98 16.63; H122 4.00 2.19 16.64; H123 2.31 0.99 16.58; H124 2.15 2.33 17.50", "the path's end": "In1 1.77 2.92 14.95; In2 5.27 2.81 14.60; N6 5.30 4.93 14.77; N22 3.49 2.15 13.75; N23 7.09 2.14 13.78; C114 5.64 2.10 17.32; C115 5.53 0.78 18.07; H116 6.44 0.58 18.64; H117 4.69 0.80 18.75; H118 5.38 -0.04 17.36; H119 6.49 2.05 16.62; H120 5.82 2.96 17.97; N121 2.27 1.95 16.73; H122 4.66 2.27 16.83; H123 2.03 0.96 16.65; H124 1.79 2.31 17.54"}, "notes_on_the_results": {"doubts": ["The products apart lie below the path's end, so the surface or the molecule has rearranged, and the desorption energy is no plain binding energy.", "In the adsorbed complex, from which the barrier counts, the gas is bonded to In3 and not to the reacting site. By the saddle that hold has given way to In1–N121, and the value includes that change."]}, "run_times": ["relaxations with the learned potential PET-MAD and D3(BJ) (120 atoms): 53 s on 8 vCPUs (AMD EPYC).", "search for the step's paths with the learned potential PET-MAD and D3(BJ) (124 atoms): 2,683 s on 16 vCPUs (Intel Xeon).", "r²SCAN+rVV10 relaxation in our DFT code, with the learned potential PET-MAD choosing the steps, 5 runs (116 to 124 atoms): 101 to 427 s each on 16 vCPUs (Intel Xeon).", "r²SCAN+rVV10 single point in our DFT code, with a search for lower electronic states, 8 runs (116 to 124 atoms): 146 to 528 s each on 16 vCPUs (AMD EPYC, Intel Xeon).", "r²SCAN+rVV10 relaxation of a molecule in our DFT code, with the learned potential PET-MAD choosing the steps, 2 runs (4 to 8 atoms): 12 to 39 s each on 8 vCPUs (AMD EPYC, Intel Xeon).", "r²SCAN+rVV10 single point of a molecule in our DFT code, with a search for lower electronic states, 2 runs (4 to 8 atoms): 13 to 88 s each on 8 vCPUs (AMD EPYC, Intel Xeon).", "r²SCAN+rVV10 search for saddles and their ends in our DFT code, with the learned potential PET-MAD choosing the steps (124 atoms): 783 s on 16 vCPUs (AMD EPYC).", "rev-vdW-DF2 single point of a molecule in our DFT code, with a search for lower electronic states, 2 runs (4 to 8 atoms): 10 to 41 s each on 8 vCPUs (AMD EPYC, Intel Xeon).", "RPBE single point of a molecule in our DFT code, with a search for lower electronic states, 2 runs (4 to 8 atoms): 6 to 29 s each on 8 vCPUs (AMD EPYC, Intel Xeon).", "HSE06-D3(BJ) single point of a molecule in our DFT code, with a search for lower electronic states, 2 runs (4 to 8 atoms): 11 to 39 s each on 8 vCPUs (AMD EPYC, Intel Xeon).", "rev-vdW-DF2 single point in our DFT code, with a search for lower electronic states (120 atoms): 288 s on 16 vCPUs (AMD EPYC 9755).", "RPBE single point in our DFT code, with a search for lower electronic states (120 atoms): 92 s on 16 vCPUs (AMD EPYC).", "HSE06-D3(BJ) single point in our DFT code, with a search for lower electronic states (120 atoms): 1,166 s on 16 vCPUs (AMD EPYC).", "rev-vdW-DF2 single points on 4 structures in our DFT code, with a search for lower electronic states (124 atoms): 557 s on 16 vCPUs (AMD EPYC).", "RPBE single points on 4 structures in our DFT code, with a search for lower electronic states (124 atoms): 670 s on 16 vCPUs (AMD EPYC).", "HSE06-D3(BJ) single points on 4 structures in our DFT code, with a search for lower electronic states (124 atoms): 109 s on one H100.", "r²SCAN+rVV10 force constants by finite differences in our DFT code, 5 runs (116 to 124 atoms): 1,329 to 5,001 s each on 16 vCPUs (AMD EPYC, Intel Xeon).", "r²SCAN+rVV10 force constants by finite differences in our DFT code, 2 runs (4 to 8 atoms): 40 to 287 s each on 8 vCPUs (AMD EPYC, Intel Xeon)."]}